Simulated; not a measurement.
{"fragment": "O", "formula": "O", "covered_by": "acac*, 3 in the cell, or 1.8 a nm²", "abbreviations": {"acac": "acetylacetonate, C5H7O2"}, "face": "Ru(10-15)", "about": "Part of a network of reactions for the thermal atomic layer deposition of Ru on itself. The slab was cut from the crystal at rev-vdW-DF2's lattice (a = 2.711, c = 4.276 Å), and is 7.2 Å thick, with its lowest 50% of atoms held. It has narrow (0001) terraces, between steps of both close-packed sorts. In rev-vdW-DF2's tests of this slab with Cl, CO and an adatom, a finer k-mesh than the energies' moved an energy of adsorption by up to 0.01 eV (0.6%), a wider cell (where the site was the same) by 0.01 eV (0.6%), and more held layers by 0.13 eV (7.0%), where the percentages are of those energies' mean size.", "method": "Plane-wave PAW DFT in our DFT code. rev-vdW-DF2 made the structures and vibrations, from starts that learned potentials proposed, and r²SCAN+rVV10, optB88-vdW and RPBE are single points on those structures. optB88-vdW is close kin to rev-vdW-DF2, so their agreement shows little. RPBE has no dispersion, so it binds large fragments too weakly, to the slab and to each other. A star marks what is adsorbed. Energies are electronic, with no zero-point energy unless they say so. PET-MAD ran with D3 dispersion. The slab is Ru100, with its lowest 50 atoms held, in a cell of 1.69 nm² by 25 Å, with a dipole correction. Its k-mesh is 2×2 shifted for structures and 2×2 shifted for energies, which are extrapolated from a Gaussian smearing of 0.2 eV. Each energy had a search for lower electronic states. rev-vdW-DF2's also tested for a magnet, and the other methods have spin only where it found one. In a bond or a structure the slab's atoms are marked (s) and the layer's (l), and z is from the slab's highest atom under the layer alone. Atoms count as bonded within 1.22 times the sum of their covalent radii plus 0.1 Å, and hollows of different stacking aren't told apart. Wavenumbers are with the slab held still, so by the reduced mass the stretch of a bond to one of its atoms is too low, by up to about half where that atom is much the lighter. The layer is held still too, so the stretch of a heavy atom's bond to one of its light atoms can be several times too low. The layer's copies are spectators, and whatever the equation names is added to them. Every structure has that same count, which stay whole on the slab but are arranged anew, and its energy is taken against the layer alone, as its own search arranged it, which needn't be the lowest way. What is added can squeeze the spectators into the rest of a small cell, which can cost more than on a wide face at this coverage. Only a metal atom that is added, bare or in a complex, may bond to spectators, and not if one of its ligands is their like. Any other bond to one counts as another species, and so as another step. Whether such a layer would form, or last at a process's temperature, isn't tested here.", "the_layer_alone_in_rev-vdW-DF2": {"copies_by_their_bonds": {"C to 1 Ru (×2); O to 1 Ru; O to 2 Ru": 1, "O to 2 Ru (×2)": 1, "C to 1 Ru (×2); O to 1 Ru (×2)": 1}}, "known_errors": ["Against 9 binding energies of H, O and small molecules on Ru, Rh and Ir, derived from measurements, the mean absolute error was 0.33 eV (29% of the mean size) in rev-vdW-DF2, 0.49 (43%) in r²SCAN+rVV10, 0.33 (29%) in optB88-vdW and 0.29 (25%) in RPBE. In rev-vdW-DF2, all of them were too strong. RPBE's error is mostly that of NH₃ and two alkanes, which it binds too weakly or not at all. In rev-vdW-DF2, 7 differences between them of over 0.2 eV (0.61 on average) were 25% off, and 100% had the right sign. So rev-vdW-DF2 missed our pass mark (0.2 eV and 25%, with differences under 50% off and 85% right in sign). Trends between faces are barely tested. No measured case had a halogen, a precursor or a large ligand, or was on Mo or a compound.", "That check is of clean faces. Among spectators only two values were checked, water's binding among O on Ru and CO's barrier to burning among O on Rh (with 0.44 of a layer, against the measured 0.5), and the mean absolute error was 0.18 eV (20% of the mean size) in rev-vdW-DF2, 0.33 (37%) in r²SCAN+rVV10, 0.18 (21%) in optB88-vdW and 0.27 (30%) in RPBE. These are too few for a pass.", "A lower arrangement may exist. A fragment that is no step's reactant has seldom had such a start.", "Of 161 random states and tops on covered faces, a search twice as long from another seed found one lower by over 0.1 eV for 29 (18%), by 1.12 eV at most, and only a higher one for 25. It found one for 1 of the 2 that had none.", "In 14 random cases with no spin in the narrower cells, VASP's r²SCAN+rVV10 gave the saddles' heights over their two ends within 0.008 eV of this program's on average (1.0% of their mean size), and 0.04 eV at worst."], "search": "The learned potential PET-MAD relaxed 66 starts, and then 32 changes to the lowest. Some were set aside, as a spectator broke up (3 starts); it bonded to a spectator (1 start). Another learned potential relaxed the lowest again. DFT relaxed 5 of the proposed structures.", "reaction": "H2O(g) → O* + H2(g)", "its_energy_eV": {"covered": {"rev-vdW-DF2": -1.04, "r²SCAN+rVV10": -1.13, "optB88-vdW": -1.02, "RPBE": -0.64, "range": "0.49 eV, 51% of their mean size (0.11 eV without RPBE)", "signs": "agree"}, "clean": {"rev-vdW-DF2": -0.78, "r²SCAN+rVV10": -0.83, "optB88-vdW": -0.83, "RPBE": -0.46}}, "rise_from_the_clean_face_eV": {"rev-vdW-DF2": -0.26, "r²SCAN+rVV10": -0.31, "optB88-vdW": -0.19, "RPBE": -0.17, "range": "0.14 eV, 60% of their mean size (0.12 eV without RPBE)", "signs": "agree"}, "in_rev-vdW-DF2": {"bonded": "O to 2 Ru", "bonded_on_the_clean_face": "O to 2 Ru", "bonds_to_the_slab_Å": {"O1–Ru(s)": [1.89, 1.89]}, "bader_charge_e": -0.83, "work_function_eV": {"the_layer_alone": 4.04, "with_it": 4.28}, "wavenumbers_cm-1": "178 423 552", "to_the_nearest_spectators_Å": ["O1–H(l) 3.32", "O1–H(l) 4.00", "O1–O(l) 4.60"], "structure_Å": "O1 0.00 0.00 1.18; Ru(s) -0.48 1.36 -0.04; Ru(s) 0.87 -1.15 -0.04; H(l) -3.18 -0.05 2.14; H(l) 2.66 2.97 1.53; O(l) -1.86 4.13 1.94"}, "notes": ["Some of the clean face's values are from a cell of another width."], "run_times": ["a search for a fragment's layers with the learned potential PET-MAD (240 atoms): 7,437 s on 16 vCPUs (AMD EPYC).", "anneals by molecular dynamics, and relaxations with a learned potential, and not DFT (142 atoms): 126 s on one shared H100.", "relaxations with a learned potential, and not DFT, 2 runs (142 to 143 atoms): 2 to 3 s each on one shared H100.", "rev-vdW-DF2 relaxation of a slab in our DFT code, 9 runs (142 to 143 atoms): 330 to 784 s each on 16 vCPUs (AMD EPYC, Intel Xeon).", "rev-vdW-DF2 single point on a slab in our DFT code, with a search for lower electronic states, 4 runs (142 to 143 atoms): 78 to 812 s each on 16 vCPUs (AMD EPYC).", "a search for a fragment's poses with the learned potential PET-MAD (101 atoms): 71 s on 16 vCPUs (AMD EPYC).", "a search for a fragment's poses among spectators with the learned potential PET-MAD (143 atoms): 822 s on 16 vCPUs (AMD EPYC).", "r²SCAN+rVV10 single point on a slab in our DFT code, with a search for lower electronic states, 2 runs (142 to 143 atoms): 520 to 1,121 s each on 16 vCPUs (Intel Xeon).", "optB88-vdW single point on a slab in our DFT code, with a search for lower electronic states, 2 runs (142 to 143 atoms): 155 to 242 s each on 16 vCPUs (Intel Xeon).", "RPBE single point on a slab in our DFT code, with a search for lower electronic states, 2 runs (142 to 143 atoms): 64 to 90 s each on 16 vCPUs (AMD EPYC).", "rev-vdW-DF2 force constants of an adsorbate by finite differences in our DFT code (143 atoms): 213 s on 16 vCPUs (AMD EPYC)."]}